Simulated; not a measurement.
{"formula": "Hf", "space_group": "Fm-3m", "property": "plasma frequency and Fermi velocity", "method": {"name": "r²SCAN", "program": "The DFT code and BoltzTraP2 26.3.1", "known_error": "In our tests on 28 metals, its plasma frequencies missed the measured ones by 13% in the median and were mostly too high, most of all in the magnets Fe and FeSn, at 1.7 and 2.6 times the measured."}, "notes": ["BoltzTraP2 interpolated the bands from 286 irreducible k-points. The sums over the Fermi surface are at 300 K, without spin–orbit coupling. The plasma frequency is Drude's, unscreened. All electrons are taken to have one mean free path λ, which isn't calculated. Correlations that make electrons heavier are left out.", "The remaining notes are on the crystal's structure and ground state.", "A real form can lie above another if it is made at high pressure or temperature. DFT can also misrank two forms, as r²SCAN puts rutile above anatase, and hcp Co above bcc."], "structure": {"cell": {"a": 4.477}, "sites": [["Hf", "4a", 0, 0, 0]], "relaxed_in": "r²SCAN", "starting_structure": "a calculated one from the Alexandria database"}, "values": {"plasma_frequency_eV": 6.12, "rms_fermi_velocity_1e5_m_per_s": 4.92, "resistivity_times_mean_free_path_1e-16_ohm_m2": 6.76}, "ground_state": {"method": "r²SCAN", "program": "dft", "energy_above_hull_meV_per_atom": 85, "magnetic_order": "none"}, "notes_on_the_results": {"notes": ["On their own k-mesh, these sums have 1.33 states per eV and atom at the Fermi level.", "The remaining notes are on the crystal's structure and ground state.", "Another structure of this formula, a measured one (COD 1539076) in space group P6_3/mmc, lies 85 meV per atom below the crystal."]}, "run_times": {"this_property": ["r²SCAN single point with band energies, 3 runs (1 atom, 2,000 k-points): from 4 s (bands at 120 k-points) to 6 s (bands at 320 k-points) on 4 vCPUs (AMD EPYC), summing to 14 s.", "BoltzTraP2, band interpolation and Boltzmann transport, 2 runs (1 atom, 2 bands): 6 s (120 irreducible k-points) and 6 s (286 irreducible k-points) on 4 vCPUs (AMD EPYC).", "Together these used 1.7 vCPU-minutes."]}}